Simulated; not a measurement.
{"formula": "Sc5Hf5Si6", "space_group": "Amm2", "property": "Bader charges", "method": {"name": "r²SCAN, with Bader's analysis of the density", "program": "our DFT code", "known_error": "In our tests on over 100 crystals, our DFT code's and VASP's mean charges of an element differed by 0.01 e in the median, and by about 0.3 e at most, in perchlorates, where our DFT code's match a calculation with all the electrons."}, "notes": ["Sites are numbered by element in the order of the structure's list, and are given only where an element's atoms differ by 0.05 e or more.", "A Bader charge is not an oxidation state: in a salt it's usually smaller, and in an alloy it also counts how the atoms share the space.", "Our own script averages the atoms' charges, and gives any maximum of the density on a bond between two like atoms of a non-metal or metalloid to those atoms.", "Electrons between the atoms, as in an electride, count as an atom's unless the density has a maximum there.", "The values leave out spin–orbit coupling."], "values": {"mean_charges_e": {"Sc": 1.42, "Hf": 0.99, "Si": -2.01}, "charges_of_unlike_sites_e": {"Hf1": 0.35, "Hf2": 1.15, "Si1": -2.0, "Si2": -2.04, "Si3": -2.04, "Si4": -1.97}, "mean_basin_volumes_Å3": {"Sc": 12.6, "Hf": 17.3, "Si": 25.8}}, "structure": {"cell": {"a": 5.662, "b": 13.656, "c": 7.871}, "sites": [["Sc", "2a", 0, 0, 0], ["Sc", "4d", 0, 0.1225, 0.3688], ["Sc", "4e", 0.5, 0.1223, 0.1245], ["Hf", "2b", 0.5, 0, 0.4939], ["Hf", "8f", 0.2505, 0.1661, 0.7448], ["Si", "2a", 0, 0, 0.6398], ["Si", "2b", 0.5, 0, 0.8501], ["Si", "4d", 0, 0.1979, 0.0481], ["Si", "4e", 0.5, 0.1966, 0.443]], "relaxed_in": "r²SCAN", "starting_structure": "a calculated one from the Materials Project"}, "ground_state": {"method": "r²SCAN", "program": "our DFT code", "energy_above_hull_meV_per_atom": 52, "magnetic_order": "none"}, "run_times": {"this_property": ["Our DFT code, r²SCAN single point with Bader charges (16 atoms, 300 k-points): 58 s on 16 vCPUs (Intel Xeon)."]}}